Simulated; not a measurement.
{"formula": "ZnSnAsP", "space_group": "I2_12_12_1", "property": "point defect", "of": {"defect": "Sn on Zn's site"}, "method": {"name": "HSE06 supercell at one k-point, with the atoms held where r²SCAN left them after a search in PBEsol, and corrected for its size", "program": "VASP 6.6.1, with our DFT code for the band gap and the permittivities, and pydefect 0.10.1 for the correction", "known_error": "This sort of defect wasn't checked systematically, but donors' levels deeper than 0.1 eV were 0.3 eV from measured ones on average, and anion vacancies' 0.5 eV."}, "notes": ["Charges from +2 to −2 were calculated, in a supercell of 48 atoms whose images lie 10.8 Å apart. There, at one mean-value k-point, away from Γ, VASP relaxed 21 defect structures with PBEsol, and then, with r²SCAN, the best at each charge that the defect held. A relaxation stops, often at its first step in the second functional, once it is predicted to gain under 4 meV more in the first or 8 meV in the second, and that gain is counted. One that runs out of steps may have up to 50 meV left. The size correction (after Kumagai and Oba) uses a static permittivity of 14.1 to 14.3 by axis.", "Only the nearest neighbours are listed, so longer bonds may be left out.", "A shallow level's depth isn't the hybrid's own, since the model takes its mass and permittivity from the study in r²SCAN."], "caution": "Some of these results are doubtful; see the notes after them.", "values": {"host_band_gap_eV": 1.14, "stable_charges": [2, 1, 0], "transition_levels": [{"charges": "+2/+1", "above_valence_band_eV": 1.11, "below_conduction_band_eV": 0.02, "kind": "shallow donor"}, {"charges": "+1/0", "above_valence_band_eV": 1.14, "below_conduction_band_eV": 0.0, "kind": "shallow donor"}]}, "structure": {"cell": {"a": 5.737, "b": 5.766, "c": 11.557}, "sites": [["Zn", "4c", 0, 0.25, 0.1164], ["Sn", "4c", 0, 0.25, 0.6236], ["As", "4a", 0.779, 0, 0.25], ["P", "4b", 0.25, 0.0169, 0]], "relaxed_in": "r²SCAN", "starting_structure": "a calculated one, made by putting other elements into a structure from the Materials Project or the Crystallography Open Database and relaxing it with the learned potential PET-OMat"}, "ground_state": {"method": "r²SCAN", "program": "our DFT code", "energy_above_hull_meV_per_atom": 5, "magnetic_order": "none"}, "notes_on_the_results": {"notes": ["VASP then ran HSE06 on four of the defect's structures and on the perfect cell, with the atoms held. Those are the states that were stable in r²SCAN or might become so, and the hybrid hasn't tested any other charge. The valence-band top is the perfect cell's highest level, moved by r²SCAN's step from its k-point to the true top, and the gap of 1.1 eV is HSE06's by our DFT code. These values leave out spin–orbit coupling, which narrows the ground state's gap by 0.06 eV.", "As the Fermi level rises through the gap, the defect's charge goes from +2 to +1, then 0. (+2/+1) is shallow: no deeper state of its electron was found, and a hydrogen-like model with a calculated band mass of 0.085 free-electron masses binds it by roughly 0.023 eV. (+1/0) is shallow: no deeper state of its electron was found, and a hydrogen-like model with a calculated band mass of 0.085 free-electron masses binds it by under 0.01 eV. No negative state was found to be stable in the gap.", "Counting from the valence-band top, the study from r²SCAN's energies, in the same gap, has (+2/+1) at 1.09 eV; (+1/0) not settled.", "At a charge of +2, it has 2 P at 2.53 Å and 2 As at 2.60 Å, where Zn had 2 P at 2.38 Å and 2 As at 2.46 Å.", "The remaining notes are on the crystal's structure and ground state.", "At its size, the gap in r²SCAN is typically 20 to 40% too narrow, by our tests, and can be under half the real one."]}, "run_times": {"this_property": ["Our DFT code, r²SCAN single point (8 atoms, 48 k-points): 7 s on 4 vCPUs (AMD EPYC).", "Our DFT code, HSE06 single point with band energies (8 atoms, 75 k-points, bands at 1 k-point): 56 s on 16 vCPUs (AMD EPYC).", "Our DFT code, r²SCAN single point with band energies (8 atoms, 5×5×5 k-mesh, bands at 4 k-points): 12 s on 4 vCPUs (AMD EPYC).", "Our DFT code, r²SCAN DFPT Γ-point phonons, permittivity and Born charges with their ground state (8 atoms, 200 k-points, further k-points of its own for the field's response): 6.9 min on 16 vCPUs (AMD EPYC).", "pydefect, finite-size charge corrections, 27 runs: 2 to 5 s each on 4 vCPUs, summing to 70 s.", "Its runs, timed or not, include those on the perfect crystal, and the semilocal search for the defect's structures."]}}